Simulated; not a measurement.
{"formula": "Ba6La2Al4O15", "space_group": "P2/c", "property": "spin–orbit splittings at the band edges", "method": {"name": "r²SCAN with spin–orbit coupling", "program": "dft", "known_error": "In our tests on 11 semiconductors with no atom heavier than tellurium, r²SCAN's split-off energies were typically 5% under the measured ones (in Carrier and Wei, arXiv:cond-mat/0403409), while its gaps are usually too narrow, and its spin splittings have had only one test against measurement (Sakano et al., arXiv:1205.3005)."}, "notes": ["The bands, and so the gap, were made self-consistent with spin–orbit coupling, with no atom moved.", "The crystal has an inversion, which with time reversal keeps every level twofold, so no band's spins are split.", "The remaining notes are on the crystal's structure and ground state.", "The gap in r²SCAN is typically 20 to 30% too narrow, by our tests."], "structure": {"cell": {"a": 8.005, "b": 5.995, "c": 18.671, "beta": 91.23}, "sites": [["Ba", "2e", 0, 0.2168, 0.25], ["Ba", "2f", 0.5, 0.1665, 0.25], ["Ba", "4g", 0.0338, 0.2536, 0.5929], ["Ba", "4g", 0.494, 0.2596, 0.5847], ["La", "4g", 0.246, 0.2472, 0.4104], ["Al", "4g", 0.2192, 0.2806, 0.765], ["Al", "4g", 0.2478, 0.2454, 0.0598], ["O", "2e", 0, 0.7071, 0.25], ["O", "4g", 0.0635, 0.266, 0.1109], ["O", "4g", 0.2354, 0.4717, 0.9976], ["O", "4g", 0.2379, 0.0071, 0.5102], ["O", "4g", 0.2481, 0.0773, 0.834], ["O", "4g", 0.2702, 0.4561, 0.3005], ["O", "4g", 0.303, 0.1833, 0.6859], ["O", "4g", 0.4536, 0.2599, 0.0968]], "relaxed_in": "r²SCAN", "starting_structure": "a guess, made by putting other elements into another crystal's structure, and relaxing or resizing it with learned potentials"}, "values": {"r²SCAN_gap_without_the_coupling_eV": 4.75, "r²SCAN_gap_with_the_coupling_eV": 4.75, "valence_top_at": "Γ", "conduction_bottom_at": "Γ", "valence_spin_splitting_meV": 0, "valence_spin_splitting_coefficient_α_eV_Å": 0, "conduction_spin_splitting_meV": 0, "conduction_spin_splitting_coefficient_α_eV_Å": 0}, "ground_state": {"method": "r²SCAN", "program": "dft", "energy_above_hull_meV_per_atom": 0, "magnetic_order": "none"}, "notes_on_the_results": {"notes": ["Without the coupling, neither edge is a threefold level that lies clear of the other bands, so no split-off energy is given."]}, "run_times": {"this_property": ["r²SCAN+SOC single point with band energies (54 atoms, 12 k-points, with a search for the band edges over many further k-points): 71 s on 16 vCPUs (AMD EPYC)."]}}